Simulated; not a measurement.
{"formula": "NiCl2", "space_group": "R-3m", "property": "the electronic and static permittivities, Born charges and optical vibrations at Γ", "method": {"name": "the dielectric response, starting from the crystal as relaxed in r²SCAN+D4", "program": "our DFT code", "run_in": "PBEsol+U", "as_run": ["Perturbation theory here doesn't take r²SCAN+D4 with spin, so the crystal was relaxed again in PBEsol+U, with a U of 6.2 eV on Ni. Its cell is then 8.4% larger, and its gap on the k-mesh is 2.91 eV."], "in_general": "Perturbation theory gives the electronic permittivity and Born charges, without dispersion corrections. Where it can't take the ground state's functional, the crystal is relaxed in another. Harmonic vibrations give the ions' part. Against measurements, r²SCAN's electronic permittivity was typically 5% off (HSE06's 2%), at worst 31% high or 66% low, and the top frequency 3%. Across 120 crystals, r²SCAN's static permittivity was typically 4% off below 20, and 21% above. Our DFT code gives the electrons' response and force constants. A repeat uses VASP. Our own scripts take slopes where VASP gives only forces or Berry phases, impose symmetry and sum rules, find the modes, and apply Gonze and Lee's formulas.", "caveats": ["In our tests on other crystals, without a U, PBEsol's electronic permittivity was typically 10% above measurement, and more at narrow gaps."]}, "notes": ["Our DFT code calculated the response to a field and the vibrations at Γ by perturbation theory in PBEsol+U, for the relaxed crystal, in its magnetic order."], "caution": "Some of these results are doubtful; see the notes after them.", "values": {"electronic_permittivity": "3.55 (relaxed again to a c axis 8% longer than its ground state's)", "static_permittivity": "5.1 (relaxed again to a c axis 8% longer than its ground state's)", "refractive_index": "1.884 (relaxed again to a c axis 8% longer than its ground state's)", "birefringence": "0.322 (relaxed again to a c axis 8% longer than its ground state's)", "lowest_optical_vibration_at_Γ_in_cm⁻¹": "167 (relaxed again to a c axis 8% longer than its ground state's)", "highest_vibration_at_Γ_without_the_longitudinal_shift_in_cm⁻¹": "286 (relaxed again to a c axis 8% longer than its ground state's)", "highest_vibration_at_Γ_with_the_longitudinal_shift_in_cm⁻¹": 298}, "structure": {"cell": {"a": 3.456, "c": 17.316}, "sites": [["Ni", "3a", 0, 0, 0], ["Cl", "6c", 0, 0, 0.2573]], "relaxed_in": "r²SCAN+D4", "starting_structure": "a measured one from the Crystallography Open Database"}, "notes_on_the_results": {"notes": ["Perturbation theory here doesn't take r²SCAN+D4 with spin, so the crystal was relaxed again in PBEsol+U, with a U of 6.2 eV on Ni. Its cell is then 8.4% larger, and its gap on the k-mesh is 2.91 eV. In our tests on other crystals, without a U, PBEsol's electronic permittivity was typically 10% above measurement, and more at narrow gaps.", "Electronic permittivity ε∞, with the ions held: 3.94 in the plane of a and b and 2.77 along c, with a mean of 3.55. Well below the gap and above the vibrations, the mean gives a refractive index of 1.884, and the birefringence is 0.322, with the lower index for a field along c.", "Born charges in e, as means over directions: Ni +1.76 (principal values +0.90, +2.19 and +2.19), Cl −0.88 (principal values −1.10, −1.10 and −0.45).", "Static permittivity, with the ions free and the cell held: 6.18 in the plane of a and b and 3.00 along c, with a mean of 5.12. Of the 1.57 that the ions add to the mean, 1.49 comes from the vibration at 226 cm⁻¹ (kinetic energy 55% Ni and 45% Cl). The polar vibrations' mean frequency, weighted by what each adds and taken over inverse squares, is 228 cm⁻¹.", "Optical vibrations at Γ, without the longitudinal shift, in cm⁻¹: 167 (×2), 226* (×2), 255, 286*. Those marked * are infrared-active. The lowest one's kinetic energy is 100% Cl, and the highest one's 55% Ni and 45% Cl. With the field that a long polar wave brings, the highest frequency in any direction is 298 cm⁻¹.", "In PBEsol+U the crystal relaxed again to a c axis 8% longer than its ground state's. So a difference from a value for the ground state's structure may be partly the structure's."], "on_the_method": {"caveats": ["In PBEsol+U the crystal relaxed again to a c axis 8% longer than its ground state's. So a difference from a value for the ground state's structure may be partly the structure's."]}}, "run_times": {"this_calculation": ["Our DFT code, PBEsol+U single point (6 atoms, 100 k-points, spin-polarised): 3 s on 4 vCPUs (AMD EPYC).", "Our DFT code, PBEsol+U relaxation, 3 runs (6 atoms, spin-polarised): from 7 s (100 k-points, 2 steps) to 21 s (100 k-points, 12 steps) on 4 vCPUs (AMD EPYC), summing to 42 s.", "Our DFT code, PBEsol+U single point with band energies, 3 runs (6 atoms, 289 k-points, spin-polarised): from 10 s (bands at 57 k-points) to 18 s (bands at 60 k-points) on 4 vCPUs (AMD EPYC), summing to 43 s.", "Our DFT code, PBEsol+U DFPT Γ-point phonons, permittivity and Born charges with their ground state (6 atoms, 128 k-points, 128-point k-mesh for the field's response in a reduced basis, spin-polarised): 63 s on 16 vCPUs (AMD EPYC).", "Together these used 23 vCPU-minutes."]}}